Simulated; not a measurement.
{"formula": "GdLuO3", "space_group": "Pnma", "property": "vacancy", "of": {"defect": "Lu vacancy", "charge": 0}, "method": {"name": "r²SCAN supercell, relaxed in a fixed cell", "program": "dft", "known_error": "In 25 pure metals the vacancy's energy was 0.3 eV from the measured one on average and up to 1.1 eV off, and five vacancies other than O's in compounds with a gap were 0.2 to 1.1 eV too low; no alloy or metallic compound was checked, and of magnetic compounds only two oxides, whose O vacancies were 0.3 and 0.9 eV too high."}, "notes": ["Only the neutral defect was calculated, though in a crystal with a gap a charged one may cost less.", "The remaining notes are on the crystal's structure and ground state.", "The gap in r²SCAN is typically 20 to 30% too narrow, by our tests.", "r²SCAN can choose the wrong magnetic order, or give one to a crystal that really has none."], "caution": "The crystal's structure or ground state is in some doubt; see the notes after the results.", "structure": {"cell": {"a": 5.905, "b": 8.263, "c": 5.632}, "sites": [["Gd", "4c", 0.0563, 0.25, 0.4805], ["Lu", "4a", 0, 0, 0], ["O", "4c", 0.4319, 0.25, 0.6406], ["O", "8d", 0.191, 0.5742, 0.6874]], "relaxed_in": "r²SCAN", "starting_structure": "a calculated one from the Materials Project"}, "values": {"formation_energy_with_its_atom_put_in_its_element_eV": null, "element_as": null, "change_of_net_moment_muB": null}, "ground_state": {"method": "r²SCAN", "program": "dft", "energy_above_hull_meV_per_atom": 46, "magnetic_order": "antiferromagnetic"}, "notes_on_the_results": {"notes": ["Its energy isn't settled. Of the 43 atoms over 5.1 Å away, it moves 1 by more than the 0.5 Å that is allowed. The largest such move is O's 0.53 Å, so the supercell may be too small for it, or the crystal unstable. The crystal itself has a lower form, into which the defect lets it relax. With the atom put back, the supercell of 80 atoms relaxes to 4 meV per atom under the crystal, or 0.29 eV in all. There O has moved furthest, by 0.28 Å, and to within 0.1 Å the space group is P2_1/c. In a supercell of 80 atoms that repeats every 11.3 Å, the calculation gave 13.45 eV for the vacancy, against hcp Lu (space group P6_3/mmc, ferromagnetic in r²SCAN, unlike the real metal; the moments lower that metal by about 25 meV per Lu atom). The vacancy is set against the supercell relaxed without it, which lies 0.29 eV under the undistorted crystal. The cell's net moment changed by 1.00 μB. A lone vacancy's energy in this crystal may be very different, so nothing here counts as a value. A learned potential (PET-OMat) gave DFT its first guess. Seven further starting structures for DFT had a new bond between two of the vacancy's anions, or one anion moved into the empty site. One of the first kind gave the lowest form. Its lead over the other forms may include the crystal's own gain.", "The remaining notes are on the crystal's structure and ground state.", "Another structure of this formula, one built by analogy with a form of GdErO₃, in space group C2, lies 35 meV per atom below the crystal."]}, "run_times": {"this_property": ["The learned potential PET-OMat, relaxations of a supercell with a vacancy (79 atoms, 1 defect position): 72 s on 16 vCPUs (Intel Xeon).", "r²SCAN relaxation in a fixed cell, 12 runs (8 k-points, spin-polarised): from 2.7 min (80 atoms, 6 steps) to 7.1 min (79 atoms, 15 steps) on 16 vCPUs (AMD EPYC), summing to 60 min.", "r²SCAN single point, 5 runs (spin-polarised): from 94 s (79 atoms, 8 k-points) to 2.3 min (79 atoms, 16 k-points) on 16 vCPUs (AMD EPYC), summing to 9.6 min.", "r²SCAN single point, 2 runs (20 atoms, spin-polarised): 29 s (32 k-points) and 48 s (64 k-points) on 4 vCPUs (AMD EPYC).", "Together these used 19 vCPU-hours.", "Its runs, timed or not, include those on the perfect crystal, but not any shared ones behind its element's energy."]}}